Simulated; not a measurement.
{"formula": "MoO3", "space_group": "Pnma", "property": "relaxed structure and ground state", "method": {"name": "PBEsol", "program": "VASP 6.6.1", "in_general": "The crystal is relaxed with density functional theory in VASP, a plane-wave PAW code, using PBEsol, a GGA functional, with spin. DFT starts from a learned potential's guess (PET-MAD or PET-OMat) where that lies near the starting structure, and from the starting structure too where the guess goes far. A few collinear magnetic orders are tried wherever a moment survives, and the relaxation keeps the starting symmetry unless such an order lowers it. All this is at 0 K, for perfectly ordered crystals, without zero-point energy, spin–orbit coupling, a Hubbard U or long-range dispersion forces. VASP gives the energies, forces and stresses, and our own optimiser moves the atoms and the cell, with the stress corrected for the finite cutoff."}, "values": {"volume_Å3_per_atom": 13.83, "density_g_per_cm3": 4.32, "formation_energy_eV_per_atom": -1.945, "band_gap_eV": 1.7, "least_direct_gap_eV": 2.59, "magnetic_order": "none"}, "structure": {"cell": {"a": 15.55, "b": 3.679, "c": 3.869}, "sites": [["Mo", "4c", 0.0939, 0.25, 0.0677], ["O", "4c", 0.0794, 0.25, 0.5192], ["O", "4c", 0.201, 0.25, 0.0298], ["O", "4c", 0.4405, 0.25, 0.4978]], "relaxed_in": "PBEsol", "starting_structure": "a measured one from the Crystallography Open Database", "before_relaxation": {"space_group": "Pnma", "cell": {"a": 13.86, "b": 3.697, "c": 3.962}, "sites": [["Mo", "4c", 0.1013, 0.25, 0.085], ["O", "4c", 0.0881, 0.25, 0.5211], ["O", "4c", 0.2212, 0.25, 0.0348], ["O", "4c", 0.4361, 0.25, 0.5019]]}}, "measured": ["Measured at an unlisted temperature: a = 13.860 Å, b = 3.697 Å and c = 3.962 Å (Sitepu, Powder Diffraction, 2009; COD 9014987). The relaxed volume is 9.0% larger. In the measured cell, the relaxed fractional coordinates put every atom within 0.29 Å of its measured place."], "notes_on_the_results": {"notes": ["Relaxed MoO₃: space group Pnma, 16 atoms in the primitive cell, 13.83 Å³ per atom, 4.32 g/cm³", "Neighbours: Mo has 6 O (5 at 1.67 to 2.13 and 1 at 2.40 Å) [MoO₆ octahedron, uneven bonds, angles 73 to 105°]. O1 has 2 Mo at 1.76 and 2.13 Å (167° apart). O2 has 1 Mo at 1.67 Å. O3 has 3 Mo (2 at 1.93 and 1 at 2.40 Å, the nearest two 144° apart). The shortest Mo–Mo distance is 3.49 Å.", "The strongest bonds, judged by their lengths, form layers, and the shortest contact between those is O–O at 3.07 Å.", "Formation energy: −1.945 eV per atom, from bcc Mo (space group Im-3m) and O₂ molecules.", "Magnetism: no moments survive from a start with parallel spins.", "Band gap (PBEsol): 1.70 eV, indirect, from the zone-boundary point k = (0, 0.5, 0.5) to Γ. The least direct gap is 2.59 eV, at Γ. Here k is in the reciprocal axes of the conventional cell."]}, "run_times": {"this_calculation": ["VASP, PBEsol single point (16 atoms, 24 k-points, spin-polarised, light settings): 47 s on 32 vCPUs (AMD EPYC).", "The learned potential PET-OMat, finite-difference Hessian to precondition DFT's relaxation, 3 runs (16 atoms): 7 to 9 s each on 4 vCPUs (AMD EPYC), summing to 24 s.", "VASP, PBEsol relaxation, 3 runs (16 atoms): from 54 s (24 k-points, 3 steps) to 2.5 min (80 k-points, 3 steps) on 32 vCPUs, summing to 5.8 min.", "VASP, PBEsol single point with band energies (16 atoms, 36 k-points, bands at 92 k-points): 1.8 min on 32 vCPUs (AMD EPYC).", "Together these used 4.5 vCPU-hours."]}}